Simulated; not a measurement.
{"material": "amorphous SiO₂/largely crystalline HfO₂ with an oxide layer of Sc", "family": "dipole layers between amorphous silica and largely crystalline hafnia", "design": {"dopant": "Sc", "codopant": null, "share": 50}, "added_cations_1e14_per_cm2": {"Sc": 7.26}, "method": "Learned potentials made this structure. NEP89 quenched the two films, and PET-MAD relaxed them, and then, with every mass set to 25 u, melted the middle of the stack at 5000 K, held it at 3200 K for 4.5 ps, cooled it to 1400 K in 9 ps and then to 100 K, and relaxed it. r²SCAN at 500 eV (PAW, Γ point, dipole correction) then relaxed it for up to 12 steps, towards 0.12 eV/Å. Atoms tagged 0 stayed where the potentials put them, and those tagged 2 moved as one body. The undoped stacks' and crystalline oxides' values were calculated beforehand in the DFT code, with the same PAW files. A threshold shift is the vacuum step of a blank, which is the same stack with a layer of HfO₂, less this stack's.", "check_against_measurements": "This method missed its check: for six elements, differences between mean shifts were 0.32 V off, where 0.25 was allowed and predicting no change gives 0.44. That supports a large change's direction, and not its size. The other quantities are unchecked. Measured with Sc alone, in other stacks: −0.05 V for a whole film of its oxide, with fixed charge taken out (Adachi et al., ECS Transactions 11(4), 157, 2007).", "limits": "There is no silicon channel, gate metal or fixed charge, and the layer was put at the interface by hand. The potentials have no explicit long-range electrostatics. PET-MAD's energies favour large dipoles more than r²SCAN's do, so it probably exaggerates differences between layers. The slab's free faces can set its gap. The melt's height is fixed by an assumed volume for each oxide, which the added thickness mostly repeats.", "note": "This is one small glass. Its step scatters from glass to glass by 0.6 to 1.2 V, depending on the layer, so only the mean of many is a prediction. A state's shares are as the DFT code divides it among the atoms, and another division would give other shares.", "zero_of_the_shifts": "The blank only adds HfO₂ to HfO₂, which should shift nothing, yet its vacuum step lies 0.26 ± 0.05 V from that of the stack with no layer, for an unknown cause. So the zero of these shifts is unsure by about that much, and those from the blank were mostly more negative than the measured ones. This layer's mean shift is negative from the blank and positive from the stack with no layer, so the calculation doesn't show which way it moves a threshold.", "threshold_shift_of_all_cells_V": {"mean": -0.062, "standard_error": 0.065, "cells": 127, "mean_from_the_stack_with_no_layer": 0.209}, "r2SCAN": {"vacuum_step_hafnia_less_silica_eV": -1.815, "slab_gap_eV": 4.186, "highest_filled_state_shares": {"O": 0.93, "Si": 0.01, "Hf": 0.01, "Sc": 0.05}, "lowest_empty_state_shares": {"O": 0.39, "Si": 0.0, "Hf": 0.61, "Sc": 0.0}, "threshold_shift_V": 0.134, "largest_force_left_eV_per_angstrom": 0.099, "dopants": {"Sc": {"effective_coordination_number": 4.9, "oxygen_bond_angstrom": 2.071, "share_of_its_oxygens_on_Si": 0.28, "share_of_its_oxygens_on_Hf": 0.64}}, "Si_O_Si_bridges": 43, "oxygens_on_one_Si": 10, "O_O_bonds": 0}, "structure_from_the_learned_potentials": {"cell_angstrom": [10.5, 10.5, 29.0], "elements": "O O Si O O Si O Si Si O O O Si O O O O O O O O O O Si O O O O O Si Si O Si Si O O O O Si O O O O Si Si O Si Si Si O O Si Si O Si O O O Si O O O Si O Si O O Si O O O Si O O Hf O O O Hf O Hf O O O O O O Hf O O Hf O O O O O Hf O Hf O Hf O Hf O Hf Hf O Hf Hf Hf O Hf O O Hf O O Hf O Hf O Hf O O O O O O O O Hf Hf O Hf O O O O Hf O Hf O O O Sc Sc Sc Sc O O O O Sc Sc O Sc O O O O O O O Sc", "tags": "10111001000001111011110001100110010111100010001010000010110100100001101012122121121112211211112112221122221222212121212211221221111211122221121211111111111111111111", "positions_angstrom": [[5.179, 9.758, 11.773], [4.267, 9.809, 8.911], [0.335, 9.475, 11.524], [9.52, 5.047, 13.212], [9.08, 2.563, 14.308], [1.011, 0.326, 6.864], [6.202, 9.382, 6.99], [5.039, 1.583, 14.765], [4.406, 6.244, 7.332], [1.91, 1.123, 5.762], [3.037, 5.492, 7.723], [6.726, 3.792, 5.303], [10.164, 8.204, 6.751], [1.219, 6.565, 9.932], [0.448, 8.027, 12.267], [3.303, 7.483, 16.197], [8.484, 2.959, 11.738], [7.624, 4.59, 7.721], [3.606, 0.954, 10.597], [7.137, 4.052, 13.631], [5.195, 3.212, 15.049], [1.698, 9.702, 10.574], [8.337, 10.475, 7.981], [10.288, 6.881, 9.292], [7.386, 8.302, 9.029], [1.984, 4.05, 9.498], [9.446, 9.454, 10.588], [5.408, 3.419, 7.584], [9.9, 5.67, 8.286], [4.928, 0.853, 11.59], [6.004, 8.619, 12.531], [10.489, 1.35, 7.569], [3.357, 1.663, 6.289], [2.009, 5.288, 10.554], [8.288, 2.269, 6.649], [1.414, 4.91, 11.978], [3.506, 5.902, 10.885], [5.781, 5.79, 15.036], [8.286, 8.321, 10.425], [9.252, 4.658, 5.799], [2.946, 2.609, 7.57], [0.332, 9.541, 6.138], [6.343, 1.478, 10.979], [2.288, 4.052, 7.898], [7.985, 3.82, 6.331], [8.599, 2.178, 9.285], [7.527, 2.546, 10.505], [4.647, 9.438, 7.37], [2.816, 10.342, 9.555], [0.233, 6.815, 6.116], [1.908, 10.267, 8.088], [6.268, 4.406, 8.574], [8.918, 1.454, 7.887], [4.84, 5.424, 5.967], [5.678, 4.449, 14.116], [10.433, 8.205, 8.365], [6.184, 8.902, 14.128], [6.608, 3.818, 10.019], [7.622, 9.087, 7.644], [9.104, 6.921, 10.384], [4.16, 0.255, 6.517], [5.475, 5.844, 8.541], [8.662, 3.71, 13.18], [4.175, 7.852, 7.123], [10.364, 5.351, 6.754], [8.543, 8.26, 6.591], [1.026, 4.237, 6.897], [3.926, 6.068, 12.428], [4.677, 4.701, 12.887], [4.233, 2.712, 5.373], [4.692, 1.39, 13.154], [5.255, 3.833, 5.988], [5.695, 2.61, 18.034], [6.693, 0.75, 23.637], [7.041, 2.482, 19.555], [6.696, 4.249, 23.647], [1.442, 0.748, 23.638], [0.584, 9.492, 17.93], [2.737, 9.49, 23.268], [1.152, 1.005, 15.204], [6.905, 5.884, 19.63], [9.463, 2.497, 21.878], [8.157, 0.808, 19.837], [3.111, 5.744, 17.982], [2.863, 0.764, 19.635], [9.135, 7.749, 23.69], [6.741, 5.996, 21.685], [4.315, 4.164, 18.502], [5.586, 4.242, 20.089], [6.738, 9.499, 21.68], [1.647, 5.947, 19.569], [8.454, 2.378, 17.967], [2.874, 4.184, 19.921], [8.851, 0.438, 16.238], [6.742, 2.506, 21.683], [5.828, 7.95, 16.576], [9.615, 0.647, 18.298], [1.49, 5.994, 21.685], [2.74, 2.493, 23.271], [6.694, 7.75, 23.639], [6.901, 9.69, 19.556], [8.089, 4.22, 19.706], [7.989, 9.496, 23.264], [4.21, 9.492, 21.878], [0.076, 0.747, 22.164], [7.99, 2.495, 23.268], [8.617, 9.215, 18.638], [7.99, 5.996, 23.27], [2.739, 5.991, 23.273], [0.075, 7.746, 22.164], [3.883, 7.743, 23.695], [4.398, 0.829, 18.12], [3.888, 4.242, 23.697], [2.886, 6.561, 13.58], [5.324, 7.744, 22.167], [5.912, 7.803, 19.807], [4.212, 5.994, 21.885], [0.608, 6.313, 13.216], [1.442, 7.743, 23.64], [0.079, 4.247, 22.168], [0.482, 6.766, 15.112], [1.883, 9.437, 19.512], [9.134, 0.744, 23.689], [9.461, 9.498, 21.872], [3.993, 1.116, 15.935], [3.882, 0.738, 23.691], [1.492, 2.503, 21.684], [5.55, 0.782, 20.0], [0.322, 4.244, 19.942], [0.348, 0.738, 19.999], [4.263, 7.549, 17.958], [5.329, 4.246, 22.172], [3.145, 2.57, 17.977], [1.676, 2.469, 19.564], [6.513, 1.008, 15.167], [4.215, 2.496, 21.884], [1.488, 9.494, 21.681], [9.138, 4.244, 23.691], [5.324, 0.744, 22.165], [8.375, 6.43, 18.401], [9.832, 7.816, 17.787], [1.445, 4.246, 23.646], [0.47, 6.002, 17.829], [9.462, 5.996, 21.881], [10.052, 0.729, 14.381], [4.712, 7.515, 14.849], [1.881, 5.949, 16.152], [7.83, 2.452, 15.998], [5.071, 7.265, 12.607], [5.694, 5.748, 18.003], [8.513, 7.936, 16.236], [6.202, 10.288, 17.746], [2.032, 2.332, 16.21], [7.29, 6.282, 16.48], [3.586, 9.465, 18.118], [7.126, 9.575, 16.017], [7.358, 8.314, 11.742], [0.335, 7.679, 19.932], [0.088, 0.111, 12.612], [0.512, 2.336, 17.875], [2.044, 4.135, 15.609], [8.208, 4.469, 16.507], [2.908, 7.628, 19.638], [9.455, 4.29, 18.196]]}, "structure_after_r2SCAN": {"cell_angstrom": [10.5, 10.5, 29.0], "elements": "O O Si O O Si O Si Si O O O Si O O O O O O O O O O Si O O O O O Si Si O Si Si O O O O Si O O O O Si Si O Si Si Si O O Si Si O Si O O O Si O O O Si O Si O O Si O O O Si O O Hf O O O Hf O Hf O O O O O O Hf O O Hf O O O O O Hf O Hf O Hf O Hf O Hf Hf O Hf Hf Hf O Hf O O Hf O O Hf O Hf O Hf O O O O O O O O Hf Hf O Hf O O O O Hf O Hf O O O Sc Sc Sc Sc O O O O Sc Sc O Sc O O O O O O O Sc", "tags": "10111001000001111011110001100110010111100010001010000010110100100001101012122121121112211211112112221122221222212121212211221221111211122221121211111111111111111111", "positions_angstrom": [[5.178, 9.766, 11.507], [4.267, 9.809, 8.911], [0.379, 9.455, 11.429], [9.341, 5.242, 13.212], [9.333, 2.686, 14.148], [1.011, 0.326, 6.864], [6.202, 9.382, 6.99], [5.161, 1.548, 14.531], [4.406, 6.244, 7.332], [1.91, 1.123, 5.762], [3.037, 5.492, 7.723], [6.726, 3.792, 5.303], [10.164, 8.204, 6.751], [1.228, 6.593, 9.9], [0.463, 8.037, 12.252], [3.479, 7.582, 16.013], [8.477, 3.084, 11.681], [7.624, 4.59, 7.721], [3.575, 1.018, 10.486], [7.148, 3.825, 13.747], [4.951, 3.189, 14.837], [1.764, 9.625, 10.533], [8.337, 10.475, 7.981], [10.288, 6.881, 9.292], [7.386, 8.302, 9.029], [1.932, 4.043, 9.49], [9.479, 9.404, 10.528], [5.408, 3.419, 7.584], [9.9, 5.67, 8.286], [4.938, 0.87, 11.408], [5.967, 8.668, 12.337], [10.489, 1.35, 7.569], [3.357, 1.663, 6.289], [1.93, 5.282, 10.537], [8.288, 2.269, 6.649], [1.245, 4.953, 11.938], [3.43, 5.853, 10.86], [5.796, 5.761, 14.843], [8.306, 8.295, 10.389], [9.252, 4.658, 5.799], [2.946, 2.609, 7.57], [0.332, 9.541, 6.138], [6.374, 1.482, 10.855], [2.288, 4.052, 7.898], [7.985, 3.82, 6.331], [8.599, 2.178, 9.285], [7.534, 2.587, 10.468], [4.647, 9.438, 7.37], [2.819, 10.34, 9.514], [0.233, 6.815, 6.116], [1.908, 10.267, 8.088], [6.268, 4.406, 8.574], [8.918, 1.454, 7.887], [4.84, 5.424, 5.967], [5.664, 4.389, 13.997], [10.433, 8.205, 8.365], [6.157, 9.04, 13.901], [6.601, 3.854, 10.024], [7.622, 9.087, 7.644], [9.104, 6.885, 10.382], [4.16, 0.255, 6.517], [5.475, 5.844, 8.541], [8.678, 3.784, 13.133], [4.175, 7.852, 7.123], [10.364, 5.351, 6.754], [8.543, 8.26, 6.591], [1.026, 4.237, 6.897], [3.95, 6.045, 12.354], [4.835, 4.717, 12.664], [4.233, 2.712, 5.373], [4.732, 1.377, 12.957], [5.255, 3.833, 5.988], [6.095, 2.579, 17.588], [7.053, 0.69, 23.22], [7.409, 2.432, 19.152], [7.056, 4.189, 23.23], [1.802, 0.688, 23.22], [0.897, 9.394, 17.491], [3.097, 9.43, 22.851], [1.444, 1.007, 14.887], [7.285, 5.848, 19.214], [9.823, 2.437, 21.461], [8.516, 0.725, 19.409], [3.43, 5.653, 17.566], [3.182, 0.731, 19.258], [9.494, 7.689, 23.272], [7.101, 5.936, 21.268], [4.663, 4.114, 18.124], [5.961, 4.178, 19.679], [7.098, 9.439, 21.263], [1.96, 5.902, 19.182], [8.85, 2.357, 17.616], [3.233, 4.135, 19.542], [9.08, 0.413, 15.854], [7.102, 2.446, 21.266], [6.068, 7.941, 16.274], [9.961, 0.558, 17.881], [1.85, 5.934, 21.268], [3.1, 2.433, 22.854], [7.054, 7.691, 23.221], [7.276, 9.63, 19.116], [8.45, 4.201, 19.302], [8.349, 9.436, 22.846], [4.57, 9.432, 21.461], [0.436, 0.687, 21.746], [8.35, 2.435, 22.85], [8.904, 9.156, 18.043], [8.35, 5.936, 22.853], [3.098, 5.931, 22.856], [0.435, 7.686, 21.747], [4.243, 7.683, 23.278], [4.692, 0.768, 17.78], [4.248, 4.182, 23.28], [2.92, 6.427, 13.561], [5.684, 7.684, 21.75], [6.252, 7.752, 19.408], [4.572, 5.934, 21.467], [0.537, 6.35, 13.212], [1.802, 7.683, 23.223], [0.439, 4.187, 21.751], [0.584, 6.976, 15.145], [2.17, 9.354, 19.115], [9.494, 0.684, 23.271], [9.821, 9.438, 21.455], [4.216, 0.907, 15.678], [4.242, 0.678, 23.274], [1.852, 2.443, 21.267], [5.919, 0.751, 19.597], [0.666, 4.175, 19.53], [0.689, 0.646, 19.581], [4.582, 7.487, 17.703], [5.689, 4.186, 21.754], [3.493, 2.551, 17.577], [2.018, 2.42, 19.151], [6.696, 1.135, 14.842], [4.575, 2.436, 21.467], [1.848, 9.434, 21.264], [9.498, 4.185, 23.274], [5.684, 0.684, 21.748], [8.701, 6.449, 17.921], [10.154, 7.742, 17.04], [1.805, 4.186, 23.228], [0.769, 5.951, 17.479], [9.822, 5.936, 21.464], [10.276, 0.855, 14.159], [4.836, 7.603, 14.671], [2.184, 5.945, 15.835], [7.997, 2.482, 15.768], [5.0, 7.335, 12.462], [6.016, 5.711, 17.646], [8.638, 7.904, 15.67], [6.503, 10.276, 17.364], [2.308, 2.366, 15.834], [7.478, 6.267, 16.092], [3.942, 9.403, 17.872], [7.358, 9.583, 15.659], [7.365, 8.284, 11.685], [0.736, 7.649, 19.591], [0.143, 0.178, 12.399], [0.884, 2.218, 17.465], [1.946, 4.164, 15.242], [8.4, 4.463, 16.209], [3.254, 7.532, 19.308], [9.782, 4.302, 17.789]]}, "run_times": ["melt and quench of 2 cells with the learned potential PET-MAD, 64 runs (164 atoms): 3,988 to 5,623 s each on 4 vCPUs (AMD EPYC).", "r²SCAN relaxation, 127 runs (164 atoms): 100 to 1,087 s each on 16 vCPUs (AMD EPYC, Intel Xeon).", "HSE06 single point, 4 runs (164 atoms): 388 to 533 s each on 16 vCPUs (AMD EPYC)."]}